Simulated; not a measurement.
{"formula": "CsAsF6", "space_group": "R-3", "property": "refractive index and optical absorption", "method": {"name": "r²SCAN by independent particles, moved to HSE06's gap, without excitons, local fields, phonons or spin–orbit coupling", "program": "dft", "known_error": "In our tests on 54 crystals with direct gaps over 1.2 eV, it missed the refractive index measured below the gap by 3% on average, while Abbe numbers were about a quarter too high, and absorption near the edge was often only half the measured."}, "notes": ["The onsets rest on HSE06's gap, which is too narrow in such halides, and leave out excitons, which lower a real edge and so take back part of that error. In our tests on five, that gap lay from 1.5 eV under the measured edge of absorption to 0.3 above it.", "The remaining notes are on the crystal's structure and ground state.", "The gap of a halide in r²SCAN is typically 25 to 35% too narrow, by our tests."], "values": {"refractive_index_at_long_wavelengths": 1.43, "electronic_permittivity": 2.03, "refractive_index_at_589_nm": 1.43, "refractive_index_at_589_nm_by_polarisation": {"across c": 1.43, "along c": 1.44}, "birefringence_at_long_wavelengths": 0.005, "birefringence_at_589_nm": 0.005, "abbe_number": 100, "onset_of_direct_absorption_at_1_per_μm_eV": 8.87, "onset_above_band_gap_eV": 0.51, "onset_of_direct_absorption_at_10_per_μm_eV": 9.15, "direct_absorption_at_589_nm_per_μm": 0, "efficiency_of_an_ideal_solar_cell_0.5_μm_thick_by_direct_absorption_percent": 0.0}, "structure": {"cell": {"a": 7.707, "c": 7.913}, "sites": [["Cs", "3a", 0, 0, 0], ["As", "3b", 0, 0, 0.5], ["F", "18f", 0.0512, 0.204, 0.6279]], "relaxed_in": "r²SCAN", "starting_structure": "a calculated one from the Materials Project"}, "ground_state": {"method": "r²SCAN", "program": "dft", "energy_above_hull_meV_per_atom": 0, "magnetic_order": "none"}, "notes_on_the_results": {"notes": ["Every transition is moved up by 1.59 eV, which makes the least direct gap 8.40 eV, as in HSE06. The band gap in HSE06 is 8.36 eV, and without phonons nothing is absorbed between the two.", "The transition across r²SCAN's least direct gap, at Γ, is forbidden or nearly so: its Kane energy 2|p|²/m is under 0.01 eV. The first transition at that point whose mean Kane energy is 1 eV or more lies 0.53 eV higher.", "Direct absorption that is under 1 per μm, but can still matter in a thick piece, begins at the least direct gap of 8.40 eV.", "Some polarisation reaches 1 per μm at 8.77 eV, and at 9.04 eV all of them do, a spread of 0.28 eV. By axis, it is first reached at 8.77 eV across c and 9.04 eV along c.", "Up to 15 eV, the mean ε₂, smoothed, has peaks of 1.8 at 9.9 eV, 0.61 at 12.3 eV and 3.7 at 13.5 eV."]}, "run_times": {"this_property": ["HSE06 single point with band energies (8 atoms, 54 k-points, bands at 3 k-points): 11 s on 16 vCPUs (AMD EPYC).", "r²SCAN single point with independent-particle optics, 2 runs (8 atoms, 128 k-points): 8 s (1 k-point for the optics, 21 empty bands) and 5.0 min (32 empty bands) on 4 vCPUs (AMD EPYC).", "Together these used 23 vCPU-minutes."]}}